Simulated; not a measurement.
{"formula": "BeS", "space_group": "F-43m", "property": "an insulator's gap by GW with its levels iterated, and r²SCAN's screening held", "method": {"name": "evGW₀, starting from the crystal as relaxed in r²SCAN", "program": "VASP 6.6.1; our DFT code", "as_run": ["evGW₀, by VASP on top of our DFT code's G₀W₀, on the structure that r²SCAN relaxed in our DFT code, without spin–orbit coupling or phonons. The levels in G are iterated, while the orbitals and the screening stay r²SCAN's."], "by_quantity": ["band gap, least direct gap: evGW₀"], "in_general": "The quasiparticle levels are put back into the Green's function until they reproduce themselves, while the orbitals and the screening stay r²SCAN's. That suits s and p semiconductors, and fails where r²SCAN's bands are poor. Spin–orbit coupling and phonons are left out. On nine simple solids it missed measured gaps, with phonons' effect removed, by 0.1 eV on average and 0.4 at worst. Our DFT code calculates the first step and VASP the further cycles. Our own scripts extrapolate the first step in plane waves and k-points, add the cycles' change, and interpolate onto denser bands."}, "notes": ["evGW₀, by VASP on top of our DFT code's G₀W₀, on the structure that r²SCAN relaxed in our DFT code, without spin–orbit coupling or phonons. The levels in G are iterated, while the orbitals and the screening stay r²SCAN's.", "Convergence: the first step is our DFT code's, extrapolated in its k-mesh and basis. What the cycles add to it is VASP's, on 64 k-points with the screening cut off at 100 eV. The numerical error is about ±0.08 eV, its largest part from the first step's extrapolations."], "structure": {"cell": {"a": 4.869}, "sites": [["Be", "4a", 0, 0, 0], ["S", "4c", 0.25, 0.25, 0.25]], "relaxed_in": "r²SCAN", "starting_structure": "a measured one from the Crystallography Open Database"}, "values": {"band_gap_by_evGW₀_in_eV": 5.03, "least_direct_gap_by_evGW₀_in_eV": 7.78}, "notes_on_the_results": {"notes": ["Band gap by evGW₀: 5.03 eV, indirect, from Γ to X. The least direct gap is 7.78 eV, at a point near k = (0.1, 0.04, 0.01). Here k is in the reciprocal axes of the conventional cell.", "Between the two edge states r²SCAN gives a gap of 3.59 eV, one step of GW from it gives 4.88 and evGW₀ gives 5.03.", "One step keeps only the share Z of the correction, 0.80 at the top and 0.83 at the bottom, and iterating the levels restores part of the rest."], "on_the_method": {"caveats": ["The numerical error is about ±0.08 eV, its largest part from the first step's extrapolations."], "uncertainty_of_the_calculation": {"band gap": "0.08 eV"}}}, "run_times": {"this_calculation": ["Our DFT code, G₀W₀@r²SCAN quasiparticle energies with their ground state, 6 runs (2 atoms): from 2 s (16 k-points, 70 bands, 100 eV screening cutoff) to 52 s (16 k-points, 968 bands, 600 eV screening cutoff) on 4 vCPUs, summing to 1.7 min.", "Our DFT code, r²SCAN single point with band energies (2 atoms, 7×7×7 k-mesh, bands at 13 k-points): 1 s on 4 vCPUs (AMD EPYC)."]}}